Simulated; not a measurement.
{"formula": "CrV2O7", "space_group": "Pa-3", "property": "refractive index and optical absorption", "method": {"name": "r²SCAN+U by independent particles, moved to HSE06's gap, without excitons, local fields, phonons or spin–orbit coupling", "program": "dft", "known_error": "We have no test on magnets, and in our tests on 54 other crystals with direct gaps over 1.2 eV, it missed the refractive index measured below the gap by 3% on average."}, "notes": ["HSE06 can hold up moments and open a false gap in a compound that is really a metal, as many with one d electron or a mixed valence are.", "The onsets share the error of HSE06's gap. In our tests on 44 magnetic insulators of 3d metals, HSE06 missed the measured gap, mostly an edge of absorption, by 0.7 eV on average, and was usually too wide.", "Coordinates of k are in the reciprocal axes of the conventional cell.", "The remaining notes are on the crystal's structure and ground state.", "r²SCAN+U can choose the wrong magnetic order, or give one to a crystal that really has none."], "caution": "Some of these results are doubtful; see the notes after them.", "structure": {"cell": {"a": 8.408}, "sites": [["Cr", "4a", 0, 0, 0], ["V", "8c", 0.3786, 0.3786, 0.3786], ["O", "4b", 0.5, 0.5, 0.5], ["O", "24d", 0.0647, 0.6872, 0.396]], "relaxed_in": "r²SCAN+U (U = 1 eV on Cr and 1 eV on V)", "starting_structure": "a calculated one from the Materials Project"}, "values": {"refractive_index_at_long_wavelengths": 2.42, "electronic_permittivity": 5.85, "refractive_index_at_589_nm": 3.37, "abbe_number": null, "onset_of_direct_absorption_at_1_per_μm_eV": 2.01, "onset_above_band_gap_eV": 0.07, "onset_of_direct_absorption_at_10_per_μm_eV": 2.01, "direct_absorption_at_589_nm_per_μm": 44, "efficiency_of_an_ideal_solar_cell_0.5_μm_thick_by_direct_absorption_percent": 21.8}, "ground_state": {"method": "r²SCAN+U", "program": "dft", "energy_above_hull_meV_per_atom": 62, "magnetic_order": "ferromagnetic"}, "notes_on_the_results": {"notes": ["Every transition is moved up by 1.46 eV, which makes the least direct gap 2.01 eV, as in HSE06. The band gap in HSE06 is 1.94 eV, and without phonons nothing is absorbed between the two.", "The transition across r²SCAN+U's least direct gap, at a point near k = (0.43, 0, 0), is weak: its Kane energy 2|p|²/m is 0.25 eV, as a mean over polarisations. That is summed over the 2 transitions within about 0.03 eV of the lowest. The first transition at that point whose mean Kane energy is 1 eV or more lies 2.29 eV higher. But absorption is strong just above that gap, so the transition across the least direct gap doesn't describe the edge.", "Up to 9 eV, the mean ε₂, smoothed by 0.1 eV, has peaks of 9.1 at 2.1 eV, 3.5 at 2.9 eV, 6.6 at 5.3 eV and 4.5 at 7.6 eV.", "Light of 589 nm lies above the direct gap, so the index there is the real part of a complex one, which we haven't tested and which can change fast with the wavelength. The index doesn't rise from 656 nm to 486, where it is 3.22 and 1.85, so it has no Abbe number.", "Sunlight (AM1.5G) offers 16.0 mA/cm² above the band gap of 1.94 eV, of which a film 500 nm thick on a mirror, with no reflection at its front, absorbs 14.4 by direct transitions. With only the radiative loss of a perfect absorber with that gap, a film's efficiency would be 21.8%. That is as uncertain as the absorption near the edge.", "The shift exceeds the gap that it corrects, so the strength of the absorption near the edge is uncertain. Where that absorption is strong, the index is uncertain too, even at long wavelengths. In a magnet one shift for all transitions is crude, and those within an ion's own shell, which colour many such crystals, are missing.", "The remaining notes are on the crystal's structure and ground state.", "In our tests on oxides of tetravalent or pentavalent Cr, so narrow a gap in r²SCAN with a U was typically a quarter of HSE06's. So it may be several times too narrow, though the only one that we could set against measurement was too wide."]}, "run_times": {"this_property": ["HSE06 single point with band energies (40 atoms, 3×3×3 k-mesh, bands at 4 k-points, spin-polarised): 96 s on 32 vCPUs (AMD EPYC).", "r²SCAN+U single point with independent-particle optics (40 atoms, 128 k-points, 352 bands, k·p interpolation between the k-points, spin-polarised): 1.7 min on 16 vCPUs (AMD EPYC).", "r²SCAN+U single point with independent-particle optics (40 atoms, 128 k-points, 1 k-point for the optics, 112 empty bands, spin-polarised): 79 s on 16 vCPUs (AMD EPYC).", "Together these used 1.7 vCPU-hours."]}}